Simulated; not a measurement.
{"formula": "C20H19N", "space_group": "P-1", "property": "effective masses", "method": {"name": "r²SCAN+rVV10 without spin–orbit coupling or phonons, as the bare bands' conductivity masses, averaged over each edge's carriers at 300 K", "program": "The DFT code and BoltzTraP2 26.3.1"}, "notes": ["A carrier's mass is the harmonic mean over directions.", "The distance to the next band is the least at one k-point, among the states within 0.1 eV of the edge.", "Values are capped at 50 mₑ. A heavier mass is only rough, and the interpolation's noise can make it far too light.", "Coordinates of k are in the reciprocal axes of the conventional cell.", "The remaining notes are on the crystal's structure and ground state.", "In a crystal of molecules, the gap in r²SCAN+rVV10 was typically 35 to 45% narrower than by G₀W₀ in our tests."], "caution": "Some of these results are doubtful; see the notes after them.", "structure": {"cell": {"a": 9.211, "b": 9.347, "c": 10.009, "alpha": 68.49, "beta": 82.68, "gamma": 61.7}, "sites": [["C", "2i", 0.0494, -0.003, 0.1798], ["C", "2i", 0.0765, 0.9738, 0.7246], ["C", "2i", 0.0888, 0.2495, 0.6732], ["C", "2i", 0.0984, 0.2126, 0.2075], ["C", "2i", 0.1042, 0.8513, 0.6617], ["C", "2i", 0.1401, 0.0886, 0.1428], ["C", "2i", 0.1708, 0.0721, 0.6938], ["C", "2i", 0.1755, 0.3407, 0.6611], ["C", "2i", 0.1819, 0.3223, 0.1779], ["C", "2i", 0.2074, 0.4106, 0.0376], ["C", "2i", 0.228, 0.8153, 0.5501], ["C", "2i", 0.2314, 0.3434, 0.2929], ["C", "2i", 0.2754, 0.05, 0.0407], ["C", "2i", 0.2793, 0.5187, 0.0132], ["C", "2i", 0.3063, 0.4487, 0.2681], ["C", "2i", 0.33, 0.5373, 0.1282], ["C", "2i", 0.3432, 0.9911, 0.6948], ["C", "2i", 0.3482, 0.257, 0.6686], ["C", "2i", 0.4298, 0.0828, 0.6814], ["C", "2i", 0.4423, 0.3511, 0.6683], ["H", "2i", 0.0449, 0.6837, 0.331], ["H", "2i", 0.0768, 0.9004, 0.1317], ["H", "2i", 0.109, 0.4772, 0.6492], ["H", "2i", 0.1657, 0.3997, 0.9469], ["H", "2i", 0.1945, 0.7596, 0.4883], ["H", "2i", 0.2105, 0.2764, 0.4017], ["H", "2i", 0.2326, 0.9332, 0.4781], ["H", "2i", 0.2304, 0.1345, 0.9299], ["H", "2i", 0.2942, 0.5904, 0.904], ["H", "2i", 0.3247, 0.9169, 0.0443], ["H", "2i", 0.3526, 0.7228, 0.5989], ["H", "2i", 0.3449, 0.4626, 0.3587], ["H", "2i", 0.3766, 0.0676, 0.0654], ["H", "2i", 0.3872, 0.6207, 0.1083], ["H", "2i", 0.4118, 0.8537, 0.7119], ["H", "2i", 0.4034, 0.4059, 0.754], ["H", "2i", 0.4184, 0.4601, 0.5678], ["H", "2i", 0.4249, 0.7349, 0.3162], ["H", "2i", 0.4363, 0.984, 0.3149], ["N", "2i", 0.0178, 0.7629, 0.6957]], "relaxed_in": "r²SCAN+rVV10", "starting_structure": "a measured one from the Crystallography Open Database"}, "values": {"electron_mass_mₑ": 4.6, "electron_masses_by_direction_mₑ": {"at 5° from [01−1]": 2.0, "at 23° from a": 7.6, "at 14° from [1−1−1]": "over 50"}, "electron_density_of_states_mass_mₑ": 6.0, "effective_density_of_conduction_states_at_300_K_per_cm3": 3.7e+20, "conduction_bottom_at": "Γ", "distance_to_the_next_conduction_band_eV": 0.03, "hole_mass_mₑ": 8.3, "hole_masses_by_direction_mₑ": {"at 17° from [110]": 3.0, "at 10° from [1−10]": "over 50", "at 4° from c": "over 50"}, "hole_density_of_states_mass_mₑ": 14, "effective_density_of_valence_states_at_300_K_per_cm3": 1.4e+21, "valence_top_at": "zone-boundary point k = (0.5, 0.5, 0)", "distance_to_the_next_valence_band_eV": 0.0}, "ground_state": {"method": "r²SCAN+rVV10", "program": "dft", "energy_above_hull_meV_per_atom": 132, "magnetic_order": "none"}, "notes_on_the_results": {"notes": ["Electrons, whose edge lies at Γ: 2.01 mₑ at 5° from [01−1], 7.59 at 23° from a and 55 at 14° from [1−1−1], with a harmonic mean of 4.63. Their density-of-states mass, with all bands and valleys, is 6.01 mₑ. At the edge's own wavevector, the next band lies 0.18 eV higher. Among the states within 0.1 eV of the edge, that vertical distance falls to about 0.03 eV.", "Holes, whose edge lies at the zone-boundary point k = (0.5, 0.5, 0): 3.02 mₑ at 17° from [110], 63 at 10° from [1−10] and 69 at 4° from c, with a harmonic mean of 8.29. Their density-of-states mass, with all bands and valleys, is 14.5 mₑ. At the edge's own wavevector, the next band lies 0.11 eV lower. Among the states within 0.1 eV of the edge, that vertical distance falls to zero.", "The interpolation failed our checks on a uniform k-mesh of 100 points, so these masses are from one of 252, with any finer points near the band edges.", "A check of the slopes at some points suggests that the interpolation makes the holes about 9% too heavy.", "The remaining notes are on the crystal's structure and ground state.", "Its volume ends 6% smaller than in the measured structure from which it began. The calculation leaves out thermal and zero-point expansion."], "on_the_method": {"known_error": "We have no test on crystals of molecules or on bands as narrow as its electrons' and holes', whose masses depend strongly on the functional, and whose real carriers often hop as small polarons."}}, "run_times": {"this_property": ["r²SCAN+rVV10 single point with band energies, 13 runs (80 atoms, 3×3×3 k-mesh): from 14 s (bands at 1 k-point) to 2.9 min (bands at 787 k-points) on 16 vCPUs, summing to 14 min.", "BoltzTraP2, band interpolation and Boltzmann transport (80 atoms, 4 bands, 586 irreducible k-points): 5 s on 4 vCPUs (AMD EPYC).", "BoltzTraP2, band interpolation and Boltzmann transport (80 atoms, 4 bands, 1,807 irreducible k-points): 1.8 min on 32 vCPUs (Intel Xeon).", "Together these used 4.7 vCPU-hours."]}}